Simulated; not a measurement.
{"series": "Splitting the dimer of In(OEt)Z2, in the gas", "what_changes": "the ligand Z", "about": "These values are gathered from the members' own records, and the series may have further members that aren't given here. A pair of members is compared in the methods that have both. The methods disagree on it if two put it in opposite orders, each by more than any stated margin, and it's otherwise too close to tell if one is within that margin. Signs are counted likewise. A percentage is null where the mean size is within the margin. Agreement between methods doesn't show that they're right.", "quantities": [{"quantity": "the reaction's enthalpy at 298 K, in kJ/mol", "methods_and_checks": ["Single points, in Gaussian bases, on PBE0-D3(BJ) structures, with shared vibrational and spin–orbit terms. CCSD(T) is in a triple-zeta basis, with MP2's correction to quadruple zeta. A member may never have been made. The check that follows covers only the members that are marked as within it. On 20 measured enthalpies of splitting dimers (halides of Li, Na, K, Al, Ga, In, Sn and Fe, and Al2Me6), ωB97M-V is off by a mean of 5 kJ/mol (3.1%), and passes the marks that were set beforehand."], "members": [{"member": "InH2(OEt) (Z = H)", "note": "The dimer is bridged by 2 OEt.", "ωB97M-V": 212.6, "PBE0-D3(BJ)": 201.1, "r²SCAN-D4": 209.2, "ωB97M(2)": 214.0, "CCSD(T)": 215.4}, {"member": "InCl2(OEt) (Z = Cl)", "note": "The dimer is bridged by 2 OEt.", "ωB97M-V": 245.7, "PBE0-D3(BJ)": 231.8, "r²SCAN-D4": 236.6, "ωB97M(2)": 247.9, "CCSD(T)": 248.7}], "agreement": {"margin": 4.0, "all methods": {"on_each_member's_sign": {"agree": 2, "disagree": 0}, "on_each_pair's_order": {"agree": 1, "disagree": 0}}, "PBE0-D3(BJ) against ωB97M-V": {"on_each_member's_sign": {"agree": 2, "disagree": 0}, "on_each_pair's_order": {"agree": 1, "disagree": 0}, "mean_difference": -12.7, "mean_absolute_difference_as_percent_of_the_mean_size": 5.5, "mean_absolute_difference_in_changes_between_members_as_percent_of_their_mean_size": 7.3}, "r²SCAN-D4 against ωB97M-V": {"on_each_member's_sign": {"agree": 2, "disagree": 0}, "on_each_pair's_order": {"agree": 1, "disagree": 0}, "mean_difference": -6.25, "mean_absolute_difference_as_percent_of_the_mean_size": 2.7, "mean_absolute_difference_in_changes_between_members_as_percent_of_their_mean_size": 17.2}, "ωB97M(2) against ωB97M-V": {"on_each_member's_sign": {"agree": 2, "disagree": 0}, "on_each_pair's_order": {"agree": 1, "disagree": 0}, "mean_difference": 1.8, "mean_absolute_difference_as_percent_of_the_mean_size": 0.8, "mean_absolute_difference_in_changes_between_members_as_percent_of_their_mean_size": 2.4}, "CCSD(T) against ωB97M-V": {"on_each_member's_sign": {"agree": 2, "disagree": 0}, "on_each_pair's_order": {"agree": 1, "disagree": 0}, "mean_difference": 2.9, "mean_absolute_difference_as_percent_of_the_mean_size": 1.3, "mean_absolute_difference_in_changes_between_members_as_percent_of_their_mean_size": 0.6}}}]}